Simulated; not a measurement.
{"molecule": "Fe(C6H6)", "what": "How (benzene)iron ionises, takes up an electron and breaks into ions, in the gas", "formula": "C6H6Fe", "ligands": {"C6H6": "benzene"}, "about": "Each species is calculated as one molecule in vacuum, in its lowest form found. Molecules are chosen to fill series, and some have never been made.", "series": ["The ions of M(C6H6), in the gas", "The ions of FeL (L neutral), in the gas", "Ions by the loss of C6H6 from M(C6H6), in the gas", "Ions by the loss of L from FeL (L neutral), in the gas"], "method": {"program": "PySCF 2.15.1, with density fitting. Our own code converges most of its orbitals, by direct minimisation, moves the atoms, and does some of its sums in a faster order.", "structures": "Relaxed in ωB97X-D3(BJ) and def2-TZVP (def2-SVP on C and H past 12 atoms), with core potentials beyond Kr, and with diffuse s and p functions for an anion. Differences of its forces gave the harmonic vibrations. Hirshfeld's charges and spins rest on spherical, spin-restricted Hartree–Fock atoms in their ground configurations, with fractional fillings.", "search": "A neutral's shapes, conformers and spins were searched with the learned potential OrbMol-v2, and then with DFT. Each ion was relaxed in its likely spins, first in def2-SVP, from the neutral's structure, from forms that the potential proposed and, with up to 8 atoms, from stretched and bent ones. It's the lowest form that any start reached, even if its bonds changed. Other isomers weren't searched for, and may lie lower.", "energies": "Differences of single points on those structures, with all electrons and scalar relativity (X2C), in x2c-TZVPPall with diffuse s, p and d functions (on H, x2c-TZVPall with a diffuse s). Each electronic state is the lowest found in ωB97X-D3(BJ), and the other methods start from it. Open shells are unrestricted, and so is a singlet where that was found to lower it. The main method is ωB97M-V, whose VV10 term is added after convergence, and B2GP-PLYP is a double hybrid. Each species has the spin that is lowest in ωB97M-V, unless all three other functionals put another lower. PBE0, and r²SCAN more so, tend to spread a hole or an extra electron too widely, which makes such ions too stable. An anion counts only if it holds its electron, in ωB97M-V and at its own structure, since the energy of one that doesn't depends on the basis.", "CCSD(T)": "On BHandHLYP's determinant of the same state, in x2c-QZVPPall with diffuse s to f functions (on H, x2c-TZVPPall with diffuse s and p). The empty orbitals are cut to the natural ones with fillings over about 10⁻⁴, and MP2 adds the rest. The valence is correlated, with the outer core of groups 1 to 12 and the filled d shell of groups 13 and 14. It isn't extrapolated to a complete basis.", "shared_terms": "Every method's value includes the same spin–orbit shift, from two-component X2C with Boettger's screening, in a split-valence basis, with 30% exact and 70% non-collinear Slater exchange, whose spin part is scaled where a transition metal's spin would otherwise change. In tests that scaling itself lowered a state by up to 0.14 eV (2% of an ionisation energy), and which states had it isn't recorded. The shift can also miss much of a degenerate level's lowering, which matters most in small radicals of heavy metals. Adiabatic values and thresholds are for 0 K, with the same unscaled zero-point energies. Vertical ones have none. An affinity is positive where the anion lies below the neutral.", "neutrals_whose_search_was_refined_in_PBE0-D3(BJ)_in_dft": ["Fe(C6H6)", "C6H6"]}, "checks_against_measurements": ["On 24 measured vertical ionisation energies of transition metals' compounds (d⁰ and d¹⁰ halides and oxides, metallocenes and two carbonyls), ωB97M-V is off by a mean of 0.22 eV (2.3%), which passes the limit of 5% that was set beforehand, as do its trends. It had no case like this one, so this counts as unchecked.", "On 23 measured adiabatic ionisation energies of transition metals' compounds (small oxides, carbonyls, Cp compounds and three monofluorides), ωB97M-V is off by a mean of 0.22 eV (2.9%), which passes the limit of 5% that was set beforehand, as do its trends. It had no case like this one, so this counts as unchecked.", "On 36 measured adiabatic electron affinities of transition metals' compounds (mostly oxides and carbonyls, with only two halides), ωB97M-V is off by a mean of 0.20 eV (9.8%), which passes the limit of 12% that was set beforehand, as do its trends. It had no case like this one, so this counts as unchecked.", "On 14 measured vertical detachment energies (two thirds of them of metal halides' closed-shell anions), ωB97M-V is off by a mean of 0.13 eV (2.7%), but that is too few to judge. It gave no value for 1 more. Its mean signed error is -2.0%, and its largest is 0.22 eV. Its differences between related molecules are 17% off, and 5 of the 5 that are clearly not zero have the right sign. The other methods' mean errors are PBE0-D3(BJ) 11.1% on 14, r²SCAN-D4 15.0% on 14, B2GP-PLYP-D3(BJ) 5.4% on 14, CCSD(T) 1.2% on 14.", "On 16 measured thresholds of dissociative ionisation (of halomethanes, three hydrides and three carbonyls), ωB97M-V is off by a mean of 0.25 eV (2.1%), which passes the limit of 3% that was set beforehand, as do its trends. It had no case like this one, so this counts as unchecked.", "Vertical affinities and the other thresholds have no check of their own."], "check_of_the_search": "120 of these molecules, of up to 25 atoms, were drawn at random and calculated again from other starts, with twice the search. Of 63 main-group ones, 59 kept their ionisation energies and adiabatic affinity within 0.05 eV (about 0.5% of an ionisation energy), and in 1 a value changed by over 0.2 eV or only one search found the ion. Of 57 with a transition metal, 54 kept their ionisation energies and adiabatic affinity within 0.05 eV (about 0.5% of an ionisation energy), and in none a value changed by over 0.2 eV or only one search found the ion.", "check_in_a_second_code": "Psi4 1.11 repeated ωB97M-V's single points for 56 small molecules drawn at random, from its own first guess and with no search for the electronic state. Of 99 adiabatic ionisation energies and affinities, 88 agree within 0.02 eV (about 0.2% of an ionisation energy, or 1% of an affinity), and 9 differ by over 0.1 eV. In 8 of those Psi4's total energies are the higher, as they would be if it stopped in a higher state. The median difference is 0.3 meV. ", "doubts": ["Some of these results are doubtful; see the notes after them."], "ionisation": {"vertical_ionisation_energy": {"eV": {"ωB97M-V": 5.91, "PBE0-D3(BJ)": 5.97, "r²SCAN-D4": 6.29, "B2GP-PLYP-D3(BJ)": 5.82, "CCSD(T)": 6.26}, "agreement": "They agree on its sign, and span 0.47 eV (8% of ωB97M-V's).", "of_which_eV": {"spin–orbit": 0.0}}, "adiabatic_ionisation_energy": {"eV": {"ωB97M-V": 5.42, "PBE0-D3(BJ)": 5.57, "r²SCAN-D4": 6.04, "B2GP-PLYP-D3(BJ)": 5.35, "CCSD(T)": 6.01}, "agreement": "They agree on its sign, and span 0.69 eV (13% of ωB97M-V's).", "of_which_eV": {"zero-point": 0.01, "spin–orbit": 0.0}}, "the_ion's_relaxation_from_the_neutral's_structure_in_ωB97M-V_eV": -0.5, "the_orbital_that_is_emptied_in_ωB97M-V": {"percent_on": {"Fe 3d": 61, "C 2p": 37}, "rms_radius_Å": 1.5, "without_that_electron_it_is_a": "quartet"}}, "attachment": {"vertical_electron_affinity": {"eV": {"ωB97M-V": 0.15, "PBE0-D3(BJ)": 0.38, "r²SCAN-D4": 0.55, "B2GP-PLYP-D3(BJ)": 0.1, "CCSD(T)": 0.46}, "agreement": "They agree on its sign, and span 0.45 eV (300% of ωB97M-V's).", "of_which_eV": {"spin–orbit": 0.0}}, "adiabatic_electron_affinity": {"eV": {"ωB97M-V": 0.24, "PBE0-D3(BJ)": 0.49, "r²SCAN-D4": 0.62, "B2GP-PLYP-D3(BJ)": 0.19, "CCSD(T)": 0.5}, "agreement": "They agree on its sign, and span 0.43 eV (179% of ωB97M-V's).", "of_which_eV": {"zero-point": 0.05, "spin–orbit": 0.0}}, "anion's_vertical_detachment_energy": {"eV": {"ωB97M-V": 0.24, "PBE0-D3(BJ)": 0.48, "r²SCAN-D4": 0.65, "B2GP-PLYP-D3(BJ)": 0.17, "CCSD(T)": 0.56}, "agreement": "They agree on its sign, and span 0.48 eV (200% of ωB97M-V's).", "of_which_eV": {"spin–orbit": 0.0}}, "the_ion's_relaxation_from_the_neutral's_structure_in_ωB97M-V_eV": -0.03, "the_extra_electron's_orbital_in_the_relaxed_anion_in_ωB97M-V": {"percent_on": {"Fe 4s": 66, "beyond the free atoms' filled and partly filled shells": 31}, "rms_radius_Å": 2.8, "without_that_electron_it_is_a": "triplet"}}, "breaking": {"a_threshold_is": "The least energy that an electron has to bring, for two parts at rest in their lowest forms. An ion can appear later than that, since no barrier or rate of breaking is calculated, and attachment happens only at the molecule's resonances, which aren't calculated either. A negative threshold means that the step gives out energy. To break a bond into neutrals or an ion pair, an electron usually has to excite the molecule first, which can take several eV more than the energy given. Only the breaks that are listed were calculated, and another, such as one within a ligand or the loss of H2 or HX, may need less.", "breaks": [{"parts": [{"species": "Fe", "name": "iron atom", "spins": {"Fe": "quintet", "Fe⁺": "sextet", "Fe⁻": "quartet"}, "in_ωB97M-V_eV": {"adiabatic ionisation energy": 8.07, "adiabatic electron affinity": 0.11}}, {"species": "C6H6", "name": "benzene", "spins": {"C6H6": "singlet", "C6H6⁺": "doublet"}, "in_ωB97M-V_eV": {"adiabatic ionisation energy": 9.08}, "notes": ["No form of C6H6⁻ was found that holds its electron and lies less than 1 eV above C6H6, in ωB97X-D3(BJ) and without zero-point energy."]}], "thresholds": [{"bond dissociation energy at 0 K": "Fe(C6H6) → Fe + C6H6", "eV": {"ωB97M-V": 0.29, "PBE0-D3(BJ)": 0.47, "r²SCAN-D4": 1.21, "B2GP-PLYP-D3(BJ)": 0.18, "CCSD(T)": 0.82}, "agreement": "They agree on its sign, and span 1.03 eV (355% of ωB97M-V's).", "of_which_eV": {"zero-point": -0.01, "spin–orbit": 0.0}}, {"dissociative ionisation": "e⁻ + Fe(C6H6) → Fe⁺ + C6H6 + 2 e⁻", "eV": {"ωB97M-V": 8.36, "PBE0-D3(BJ)": 8.13, "r²SCAN-D4": 8.95, "B2GP-PLYP-D3(BJ)": 7.98, "CCSD(T)": 8.69}, "agreement": "They agree on its sign, and span 0.97 eV (12% of ωB97M-V's).", "of_which_eV": {"zero-point": -0.01, "spin–orbit": 0.0}, "dissociation_energy_of_Fe(C6H6)⁺_into_these_in_ωB97M-V_eV": 2.94}, {"dissociative ionisation": "e⁻ + Fe(C6H6) → Fe + C6H6⁺ + 2 e⁻", "eV": {"ωB97M-V": 9.37, "PBE0-D3(BJ)": 9.53, "r²SCAN-D4": 10.23, "B2GP-PLYP-D3(BJ)": 9.32, "CCSD(T)": 10.05}, "agreement": "They agree on its sign, and span 0.91 eV (10% of ωB97M-V's).", "of_which_eV": {"zero-point": -0.08, "spin–orbit": 0.0}, "dissociation_energy_of_Fe(C6H6)⁺_into_these_in_ωB97M-V_eV": 3.95}, {"dissociative attachment": "e⁻ + Fe(C6H6) → Fe⁻ + C6H6", "eV": {"ωB97M-V": 0.18, "PBE0-D3(BJ)": 0.24, "r²SCAN-D4": 0.75, "B2GP-PLYP-D3(BJ)": 0.11, "CCSD(T)": 0.89}, "agreement": "They agree on its sign, and span 0.78 eV (433% of ωB97M-V's).", "of_which_eV": {"zero-point": -0.01, "spin–orbit": 0.0}, "dissociation_energy_of_Fe(C6H6)⁻_into_these_in_ωB97M-V_eV": 0.42}, {"ion pair": "e⁻ + Fe(C6H6) → Fe⁻ + C6H6⁺ + e⁻", "eV": {"ωB97M-V": 9.26, "PBE0-D3(BJ)": 9.3, "r²SCAN-D4": 9.76, "B2GP-PLYP-D3(BJ)": 9.26, "CCSD(T)": 10.12}, "agreement": "They agree on its sign, and span 0.86 eV (9% of ωB97M-V's).", "of_which_eV": {"zero-point": -0.08, "spin–orbit": 0.0}}]}], "notes": ["In ωB97M-V the lowest dissociative ionisation here is e⁻ + Fe(C6H6) → Fe⁺ + C6H6 + 2 e⁻, at 8.36 eV. It's the lowest in the other methods too."]}, "structures": [{"species": "Fe(C6H6)", "spin": "triplet", "⟨S²⟩_in_ωB97M-V": 2.2, "spins_relaxed": ["singlet", "triplet", "quintet"], "electronic_energies_of_other_low_spins_over_this_one_eV": {"quintet": {"ωB97M-V": 0.34, "PBE0-D3(BJ)": 0.23, "r²SCAN-D4": 0.46, "B2GP-PLYP-D3(BJ)": 0.59}}, "in_ωB97X-D3(BJ)": {"parts": [{"part": "Fe", "count": 1, "Hirshfeld_charge_e": 0.17, "Hirshfeld_spin": 2.3}, {"part": "C6H6", "count": 1, "distances_Å": {"Fe–C": [2.069, 2.069, 2.069, 2.069, 2.069, 2.069]}, "Hirshfeld_charge_e": -0.17, "Hirshfeld_spin": -0.29}], "zero_point_energy_eV": 2.764, "atoms_Å": "Fe 0.000 0.000 0.000; C 0.400 -1.158 -1.667; C -0.411 -0.038 -2.027; C -1.599 0.251 -1.289; C -1.977 -0.581 -0.190; C -1.166 -1.700 0.171; C 0.022 -1.989 -0.568; H 1.320 -1.367 -2.219; H -0.111 0.610 -2.855; H -2.207 1.120 -1.551; H -2.875 -0.348 0.388; H -1.443 -2.323 1.025; H 0.653 -2.834 -0.280"}}, {"species": "Fe(C6H6)⁺", "spin": "quartet", "⟨S²⟩_in_ωB97M-V": 3.79, "spins_relaxed": ["doublet", "quartet", "sextet"], "starts_relaxed": {"by the learned potential": 42, "by DFT": 6}, "in_ωB97X-D3(BJ)": {"parts": [{"part": "Fe", "count": 1, "Hirshfeld_charge_e": 0.46, "Hirshfeld_spin": 2.92}, {"part": "C6H6", "count": 1, "distances_Å": {"Fe–C": [2.248, 2.249, 2.284, 2.284, 2.303, 2.303]}, "Hirshfeld_charge_e": 0.54, "Hirshfeld_spin": 0.09}], "zero_point_energy_eV": 2.773, "atoms_Å": "Fe 0.000 0.000 0.000; C 1.660 1.536 0.320; C 0.420 2.077 0.754; C -0.653 2.203 -0.161; C -0.534 1.675 -1.459; C 0.679 1.056 -1.865; C 1.794 1.049 -0.993; H 2.508 1.496 1.008; H 0.320 2.464 1.771; H -1.590 2.671 0.156; H -1.374 1.737 -2.155; H 0.773 0.653 -2.876; H 2.746 0.627 -1.326"}}, {"species": "Fe(C6H6)⁻", "spin": "quartet", "⟨S²⟩_in_ωB97M-V": 4.18, "spins_relaxed": ["doublet", "quartet"], "electronic_energies_of_other_low_spins_over_this_one_eV": {"doublet": {"ωB97M-V": 0.14, "PBE0-D3(BJ)": 0.26, "r²SCAN-D4": 0.36, "B2GP-PLYP-D3(BJ)": 0.22, "note": "This is a mixture of spins (⟨S²⟩ is 2.15 in ωB97M-V), so the pure doublet's gap may differ much."}}, "starts_relaxed": {"by the learned potential": 24, "by DFT": 3}, "in_ωB97X-D3(BJ)": {"parts": [{"part": "Fe", "count": 1, "Hirshfeld_charge_e": -0.36, "Hirshfeld_spin": 3.35}, {"part": "C6H6", "count": 1, "distances_Å": {"Fe–C": [2.12, 2.12, 2.121, 2.121, 2.121, 2.121]}, "Hirshfeld_charge_e": -0.64, "Hirshfeld_spin": -0.34}], "zero_point_energy_eV": 2.713, "atoms_Å": "Fe 0.000 0.000 0.000; C 0.361 -1.191 -1.717; C -0.442 -0.066 -2.073; C -1.630 0.225 -1.337; C -2.016 -0.610 -0.245; C -1.213 -1.736 0.111; C -0.024 -2.026 -0.625; H 1.294 -1.388 -2.252; H -0.124 0.598 -2.881; H -2.222 1.111 -1.583; H -2.902 -0.363 0.345; H -1.484 -2.349 0.975; H 0.613 -2.862 -0.325"}}], "notes_on_the_results": {"doubts": ["ωB97M-V is 0.86 eV from CCSD(T) for e⁻ + Fe(C6H6) → Fe⁻ + C6H6⁺ + e⁻ (and over 0.35 eV for the adiabatic ionisation energy and 3 more thresholds), so the main value is unsure.", "CCSD(T) is unsure, since its triples move it by 1.10 eV for e⁻ + Fe(C6H6) → Fe⁺ + C6H6 + 2 e⁻ (and over 0.6 eV for 3 more thresholds).", "In ωB97M-V, Fe(C6H6) is a mixture of spins (⟨S²⟩ is 2.20, against 2.00 for a pure triplet), and no energy is corrected for that.", "Fe(C6H6)⁺ keeps 1 imaginary mode, of up to 62i cm⁻¹, which pushing the atoms that way didn't remove.", "The doublet of Fe(C6H6)⁻ lies too close to its quartet to be sure of its spin.", "In ωB97M-V, Fe(C6H6)⁻ is a mixture of spins (⟨S²⟩ is 4.18, against 3.75 for a pure quartet), and no energy is corrected for that.", "The methods disagree on the spin of Fe⁺: the quartet is lower in ωB97M-V, by up to 0.13 eV. The relaxed Fe⁺ is taken as the sextet in every method.", "In ωB97M-V, Fe(C6H6)⁻ at the neutral's structure is a mixture of spins (⟨S²⟩ is 4.08, against 3.75 for a pure quartet), and no energy is corrected for that.", "In ωB97M-V, Fe(C6H6) at the anion's structure is a mixture of spins (⟨S²⟩ is 2.25, against 2.00 for a pure triplet), and no energy is corrected for that."]}, "run_times": ["ωB97X-D3(BJ) relaxations of a neutral species, with its vibrations, and its single points in four functionals and with spin–orbit coupling, and its ions at that structure, its Hartree–Fock orbitals and its dipole in small fields, in PySCF (13 atoms): 1,616 s on 8 vCPUs (AMD EPYC).", "CCSD(T) in a quadruple-zeta basis, in PySCF, 6 runs (13 atoms): 2,545 to 6,375 s each on 16 vCPUs (AMD EPYC).", "search over the ions' shapes, conformers and spins, with the learned potential OrbMol-v2, 2 runs (12 to 13 atoms): 37 to 65 s each on 4 vCPUs (AMD EPYC).", "ωB97X-D3(BJ) relaxations of a cation, with its vibrations, and its single points in four functionals and with spin–orbit coupling, in PySCF (13 atoms): 737 s on 8 vCPUs (AMD EPYC).", "ωB97X-D3(BJ) relaxations of an anion, with its vibrations, and its single points in four functionals and with spin–orbit coupling, in PySCF (13 atoms): 779 s on 8 vCPUs (AMD EPYC).", "ωB97X-D3(BJ) relaxations of a neutral species, with its vibrations, and its single points in four functionals and with spin–orbit coupling, and its ions at that structure, its Hartree–Fock orbitals and its dipole in small fields, in PySCF, 2 runs (1 to 12 atoms): 86 to 692 s each on 4 vCPUs (AMD EPYC).", "CCSD(T) in a quadruple-zeta basis, in PySCF, 3 runs (1 atoms): 18 to 33 s each on 4 vCPUs (AMD EPYC).", "ωB97X-D3(BJ) relaxations of a cation, with its vibrations, and its single points in four functionals and with spin–orbit coupling, in PySCF, 2 runs (1 to 12 atoms): 60 to 923 s each on 4 vCPUs (AMD EPYC).", "ωB97X-D3(BJ) relaxations of an anion, with its vibrations, and its single points in four functionals and with spin–orbit coupling, in PySCF (1 atoms): 66 s on 4 vCPUs (AMD EPYC).", "CCSD(T) in a quadruple-zeta basis, in PySCF, 3 runs (12 atoms): 142 to 633 s each on 8 vCPUs (AMD EPYC, Intel Xeon).", "ωB97X-D3(BJ) relaxations of an anion, in PySCF (12 atoms): 112 s on 4 vCPUs (AMD EPYC)."]}